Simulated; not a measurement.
{"formula": "La3Al", "space_group": "Pm-3m", "property": "relaxed structure and formation energy", "method": {"name": "r²SCAN", "program": "dft", "known_error": "On alloys and other crystals with few anions or none in our tests, it missed measured formation enthalpies by 0.05 eV per atom and volumes by 1.5% on average. Its competing phases and elements may have used one too. Put on one zero, their energies agreed within 0.13 meV per atom in nine of ten, but about one magnetic run in fifty ended in another state."}, "notes": ["A learned potential took the relaxation's first steps, and DFT finished it. No distortion of lower symmetry was looked for, except any that an order of spins or orbitals brings, so the crystal may be unstable against one.", "The hull is built from a list of measured and predicted phases of these elements, in the same method. Most of those were relaxed by a learned potential and then loosely by DFT, which in a few left the potential's cell as it was.", "The states at the Fermi level are averaged over about 0.1 eV.", "The formation energy is relative to double hcp La and fcc Al.", "A real form can lie above another if it is made at high pressure or temperature. DFT can also misrank two forms, as r²SCAN puts rutile above anatase, and hcp Co above bcc."], "values": {"formation_energy_eV_per_atom": -0.22, "energy_above_hull_meV_per_atom": 39, "cohesive_energy_eV_per_atom": 4.07, "band_gap_eV": 0.0, "states_at_fermi_level_per_eV_per_atom": 1.45, "unenhanced_sommerfeld_coefficient_mJ_per_K2_per_mol_of_atoms": 3.41, "density_g_per_cm3": 5.95, "volume_Å3_per_atom": 30.98, "magnetic_order": "none", "dimensions_of_bonding": 3, "is_polar": false, "nearest_neighbours_Å": {"La–Al": 3.53, "La–La": 3.53}, "neighbours": {"La": "8 La at 3.53 Å and 4 Al at 3.53 Å [cuboctahedron]", "Al": "12 La at 3.53 Å [cuboctahedron]"}, "lowest_mixture_of_other_formulas": [{"formula": "La3Al2", "space_group": "Immm", "share_of_atoms": 0.625, "formation_energy_eV_per_atom": -0.373, "structure_is_from": "Alexandria"}, {"formula": "La", "share_of_atoms": 0.375}], "energy_above_that_mixture_meV_per_atom": 13}, "measured": ["The measured Debye temperature is 160 K, from the low-temperature heat capacity, on a single crystal (Tu et al., arXiv:2509.22559, 2025).", "The measured electron–phonon coupling is 0.88, by McMillan's formula from the critical temperature, on a single crystal (Tu et al., arXiv:2509.22559, 2025).", "The measured superconducting critical temperature is about 6.06 K, by heat capacity, on a single crystal (Tu et al., arXiv:2509.22559, 2025).", "Measured: density 5.576 g/cm³ (cubic, X-ray density)."], "structure": {"cell": {"a": 4.985}, "sites": [["La", "3c", 0, 0.5, 0.5], ["Al", "1a", 0, 0, 0]], "relaxed_in": "r²SCAN", "before_relaxation": {"source": "a calculated one from the Materials Project", "space_group": "Pm-3m", "cell": {"a": 4.977}, "sites": [["La", "3c", 0, 0.5, 0.5], ["Al", "1a", 0, 0, 0]]}}, "notes_on_the_results": {"notes": ["The crystal lies 39 meV per atom above another structure of this formula, one from the Materials Project in space group P6_3/mmc. That structure has a formation energy of −0.259 eV per atom and 30.9 Å³ per atom, and is listed with 8 atoms in its primitive cell. On its own mesh of k-points, that structure's gap is zero in r²SCAN. The Materials Project or the COD lists a sample in that space group.", "The relaxed crystal is itself among the listed phases, one from the Materials Project, and the Materials Project or the COD lists a sample in its space group.", "No lower state came from starting with parallel or opposed spins. The first, coarse run had moments, which died in the relaxation."]}, "run_times": {"relaxation_and_ground_state": ["r²SCAN single point, 13 runs: from 6 s (4 atoms, 256 k-points, light settings) to 31 s (8 atoms, 128 k-points, spin-polarised, light settings) on 4 vCPUs (Intel Xeon), summing to 3.6 min.", "r²SCAN relaxation, 2 runs (4 atoms, 500 k-points, spin-polarised, 4 steps): 16 to 17 s each on 4 vCPUs (Intel Xeon).", "r²SCAN relaxation (4 atoms, 2,048 k-points, 4 steps): 6 s on 16 vCPUs (Intel Xeon).", "r²SCAN single point with band energies (4 atoms, 500 k-points, bands at 100 k-points): 8 s on 4 vCPUs (Intel Xeon).", "Together these used 19 vCPU-minutes."]}}